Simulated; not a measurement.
{"series": "added S (1/12 for each (1×1) cell), on bare close-packed faces of the class: metal", "what_changes": "the material, and with it the slab's cell and thickness", "about": "These values are gathered from the members' own records, and the series may have further members that aren't given here. A pair of members is compared in the methods that have both. The methods disagree on it if two put it in opposite orders, each by more than any stated margin, and it's otherwise too close to tell if one is within that margin. Signs are counted likewise. A percentage is null where the mean size is within the margin. Agreement between methods doesn't show that they're right.", "quantities": [{"quantity": "the mean energy of 1/2 S₂(g) → S(surface), in eV"}, {"quantity": "the change of the work function, in eV", "methods_and_checks": [{"for": ["bare Ag(111), at 1.2 per nm²", "bare Al(111), at 1.2 per nm²", "bare Cu(111), at 1.5 per nm²", "bare Ir(111), at 1.3 per nm²", "bare Pd(111), at 1.3 per nm²", "bare Rh(111), at 1.3 per nm²", "bare Ru(0001), at 1.3 per nm²"], "about": "r²SCAN+rVV10, on the lowest structures that a search on learned potentials and DFT's relaxations found. A mean or a change counts from the starting surface. RPBE and rev-vdW-DF2 are single points on the r²SCAN+rVV10 structures and lattice, and of those only rev-vdW-DF2 has dispersion. The cell keeps the untreated lattice, so a modified layer can be strained. Energies have no zero-point, thermal or spin–orbit terms, and none is a barrier. Against measurements, r²SCAN+rVV10 overbound atoms on metals by a mean 12% of their bonds (28% for halogens), where RPBE erred by 5%, and its shifts of levels were off by 38%. Both missed our marks."}, {"for": ["bare Ni(111), at 1.6 per nm²"], "about": "r²SCAN+rVV10, on the lowest structures that a search on learned potentials and DFT's relaxations found. A mean or a change counts from the starting surface. The cell keeps the untreated lattice, so a modified layer can be strained. Energies have no zero-point, thermal or spin–orbit terms, and none is a barrier. Against measurements, r²SCAN+rVV10 overbound atoms on metals by a mean 12% of their bonds (28% for halogens), where RPBE erred by 5%, and its shifts of levels were off by 38%. Both missed our marks."}], "members": [{"member": "bare Ag(111), at 1.2 per nm²", "r²SCAN+rVV10": 0.47, "RPBE": 0.46, "rev-vdW-DF2": 0.4}, {"member": "bare Al(111), at 1.2 per nm²", "r²SCAN+rVV10": 0.13, "RPBE": 0.13, "rev-vdW-DF2": 0.14}, {"member": "bare Cu(111), at 1.5 per nm²", "r²SCAN+rVV10": 0.29, "RPBE": 0.29, "rev-vdW-DF2": 0.25}, {"member": "bare Ir(111), at 1.3 per nm²", "r²SCAN+rVV10": -0.16, "RPBE": -0.16, "rev-vdW-DF2": -0.2}, {"member": "bare Ni(111), at 1.6 per nm²", "note": "Its own record lists a doubt.", "r²SCAN+rVV10": 0.21, "RPBE": 0.11, "rev-vdW-DF2": 0.05}, {"member": "bare Pd(111), at 1.3 per nm²", "note": "Its own record lists a doubt.", "r²SCAN+rVV10": 0.09, "RPBE": 0.05, "rev-vdW-DF2": 0.0}, {"member": "bare Rh(111), at 1.3 per nm²", "note": "Its own record lists a doubt.", "r²SCAN+rVV10": 0.04, "RPBE": 0.03, "rev-vdW-DF2": -0.03}, {"member": "bare Ru(0001), at 1.3 per nm²", "r²SCAN+rVV10": 0.05, "RPBE": 0.06, "rev-vdW-DF2": 0.02}], "agreement": {"margin": 0.03, "RPBE against r²SCAN+rVV10": {"on_each_member's_sign": {"agree": 7, "disagree": 0, "too_close_to_tell": 1}, "on_each_pair's_order": {"agree": 24, "disagree": 0, "too_close_to_tell": 4}, "mean_difference": -0.0187, "mean_absolute_difference_as_percent_of_the_mean_size": 11.8, "mean_absolute_difference_in_changes_between_members_as_percent_of_their_mean_size": 16.3}, "rev-vdW-DF2 against r²SCAN+rVV10": {"on_each_member's_sign": {"agree": 5, "disagree": 0, "too_close_to_tell": 3}, "on_each_pair's_order": {"agree": 23, "disagree": 1, "too_close_to_tell": 4}, "mean_difference": -0.0612, "mean_absolute_difference_as_percent_of_the_mean_size": 35.4, "mean_absolute_difference_in_changes_between_members_as_percent_of_their_mean_size": 26.1}}}]}